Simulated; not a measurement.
{"formula": "La2SnSe5", "space_group": "Pbam", "property": "orbital make-up of the electronic states", "method": {"name": "r²SCAN+rVV10, with Löwdin's projections of the states", "program": "our DFT code", "known_error": "In our tests on 61 crystals, our DFT code and VASP agreed within 0.05 eV on a centre and 1 point on a share nine times in ten, but another choice of orbitals often changes a share by 10 to 60% of itself, and typically moves a centre by 0.1 eV, or by 0.3 for an early metal's d and 0.7 for a metal's p."}, "notes": ["Our DFT code projects the states on free atoms' orbitals, made orthogonal by Löwdin's method, and our own script averages over energy, so counts and shares are approximate.", "A shell's centre is the mean energy of the middle 80% of its filled states, over all its element's atoms, and its marks are the means around their 10% and 90% points. Its count includes its share of the bonds, so a formally empty shell has one too.", "Energies are from the Fermi level, and states are counted down to −12 eV, or −17 for La 5d, Sn 5s, Sn 5p and Se 4p. A shell may have gaps between its marks, so its centre is a mean and needn't be a level. Weight in a distant band can pull a mark far out, and the centre too.", "Densities of states are of both spins, and are converged to about 5%, except beside narrow peaks and in dips. Those at the Fermi level are averaged over about 0.1 eV, so beside a steep edge they take in its tail.", "The rest of the states lies in shells that aren't named, such as most elements' outer s, or in no orbital, as between the atoms. Most metals' empty p shells aren't projected on, so their neighbours' counts and shares take in part of that weight.", "The d shell of La is wide enough to take in part of the neighbours' states, so its weight in the filled states and at the Fermi level can be too high.", "The f shell of La is empty in the free atom, so its count is mixed in from other states, and its weight in the filled states and at the Fermi level depends much on the projection.", "These states are calculated without spin–orbit coupling, which would split Se 4p and Sn 5p."], "values": {"filled_shells": {"La 5d": {"electrons_per_atom": 1.8, "centre_eV": null, "lower_mark_eV": null, "upper_mark_eV": -1.8}, "La 4f": {"electrons_per_atom": 0.2, "centre_eV": -1.94, "lower_mark_eV": -3.5, "upper_mark_eV": -0.6}, "Sn 5s": {"electrons_per_atom": 1.3, "centre_eV": -7.86, "lower_mark_eV": -13.2, "upper_mark_eV": -4.3}, "Sn 5p": {"electrons_per_atom": 2.0, "centre_eV": null, "lower_mark_eV": null, "upper_mark_eV": -2.0}, "Se 4p": {"electrons_per_atom": 4.5, "centre_eV": -2.75, "lower_mark_eV": -4.8, "upper_mark_eV": -1.0}}, "states_at_the_fermi_level_per_eV_per_atom": 0.046, "mean_states_per_eV_per_atom_in_ranges_from_the_fermi_level": {"−1.5 to 0 eV": 0.38, "−0.3 to 0 eV": 0.16, "0 to 0.3 eV": 0.034, "0 to 1.5 eV": 0.19}, "shares_at_the_fermi_level_percent": {"Se 4p": 83, "Sn 5s": 4, "La 5d": 3, "La 4f": 3, "Sn 5p": 2, "the rest": 4}, "states_at_the_fermi_level_per_eV_per_atom_of_its_element": {"La 5d": 0.006, "La 4f": 0.005, "Sn 5s": 0.016, "Sn 5p": 0.009, "Se 4p": 0.062}}, "structure": {"cell": {"a": 8.239, "b": 11.799, "c": 4.2}, "sites": [["La", "4g", 0.0766, 0.3302, 0], ["Sn", "2b", 0, 0, 0.5], ["Se", "2d", 0, 0.5, 0.5], ["Se", "4g", 0.1931, 0.0683, 0], ["Se", "4h", 0.1443, 0.7945, 0.5]], "relaxed_in": "r²SCAN+rVV10", "starting_structure": "a calculated one, made by putting other elements into a structure from the Materials Project or the Crystallography Open Database and relaxing it with the learned potential PET-OMat"}, "ground_state": {"method": "r²SCAN+rVV10", "program": "our DFT code", "energy_above_hull_meV_per_atom": 0, "magnetic_order": "none"}, "notes_on_the_results": {"notes": ["Part of La 5d lies far down, among the s bands, which pull its lower mark down to −11.7 eV, and can pull its centre too, which comes out at −3.79 eV, so neither is given as a value.", "Part of Sn 5p lies far down, among the s bands, which pull its lower mark down to −13.1 eV, and can pull its centre too, which comes out at −5.50 eV, so neither is given as a value.", "Within 1.5 eV of the Fermi level the density of states, per eV and atom and averaged over about 0.1 eV, is highest (0.68) at −1.15 eV. Within 1.5 eV of the Fermi level it is lowest (0.028) at +0.10 eV."]}, "run_times": {"this_property": ["Our DFT code, r²SCAN+rVV10 single point with density of states (16 atoms, 135 k-points, 768-point k-mesh for the density of states): 80 s on 16 vCPUs (AMD EPYC)."]}}